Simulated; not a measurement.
{"formula": "YBiFe2O6", "space_group": "R3", "property": "electric field gradients and quadrupole couplings", "method": {"name": "r²SCAN+U (U = 2.5 eV on Fe)", "program": "dft", "known_error": "In our tests on 74 crystals, none a known magnet or with a U, 83 quadrupole couplings lay typically 10% from the measured ones, but small ones can be far off, and in four salts with nearly degenerate d orbitals Fe's Mössbauer splittings were mostly 1.6 to 3 times too large."}, "notes": ["The gradients are for atoms at rest. Vzz is the tensor's principal value of largest size. A coupling is the size of eQVzz/h, for the isotope's tabulated quadrupole moment Q (Stone, IAEA, INDC(NDS)-0833, 2021, and for Bi arXiv:2503.19488). A site's number counts its element's sites in the structure's order. The gradients are calculated with harder PAW data than usual, which can change the gradients at elements other than Bi by about a tenth.", "Spin–orbit coupling is left out, which can move the gradients at and beside Bi. In our tests it moved some heavy elements' by next to nothing, and Bi's in Bi₂Se₃ by over half.", "The gradients are those of the magnetic state, whose order, uneven filling of the orbitals or slight distortion can give a site a gradient or an asymmetry that the structure's symmetry forbids. Where it makes a site's atoms differ, the largest is given. An NQR line leaves out the hyperfine field of that order, which would split it.", "The remaining notes are on the crystal's structure and ground state.", "In our tests on oxides, the gap in r²SCAN with a U missed measured ones by 0.5 eV on average, and was about as often too wide as too narrow.", "With spin–orbit coupling a gap in r²SCAN+U is usually too narrow, so it needn't be nearer the real one than the gap without.", "r²SCAN+U can choose the wrong magnetic order, or give one to a crystal that really has none."], "caution": "Some of these results are doubtful; see the notes after them.", "values": {"sites": {"Y": {"Vzz_1e21_V_per_m2": 6.95, "asymmetry": 0.0}, "Bi": {"Vzz_1e21_V_per_m2": -7.46, "asymmetry": 0.0, "Vzz_axis": "along c", "isotope": "209Bi", "quadrupole_coupling_size_MHz": 76.1, "highest_NQR_line_MHz": 12.7}, "Fe1": {"Vzz_1e21_V_per_m2": 1.61, "asymmetry": 0.0}, "Fe2": {"Vzz_1e21_V_per_m2": 2.08, "asymmetry": 0.0}, "O1": {"Vzz_1e21_V_per_m2": -3.87, "asymmetry": 0.43, "isotope": "17O", "quadrupole_coupling_size_MHz": 2.4, "highest_NQR_line_MHz": 0.695}, "O2": {"Vzz_1e21_V_per_m2": 3.41, "asymmetry": 0.82, "isotope": "17O", "quadrupole_coupling_size_MHz": 2.11, "highest_NQR_line_MHz": 0.575}}}, "structure": {"cell": {"a": 5.507, "c": 13.753}, "sites": [["Y", "3a", 0, 0, 0], ["Bi", "3a", 0, 0, 0.5004], ["Fe", "3a", 0, 0, 0.224], ["Fe", "3a", 0, 0, 0.7265], ["O", "9b", 0.076, 0.3515, 0.292], ["O", "9b", 0.0971, 0.7487, 0.7939]], "relaxed_in": "r²SCAN+U (U = 2.5 eV on Fe)", "starting_structure": "a calculated one from the Open Quantum Materials Database"}, "ground_state": {"method": "r²SCAN+U", "program": "dft", "energy_above_hull_meV_per_atom": 41, "magnetic_order": "ferrimagnetic"}, "notes_on_the_results": {"notes": ["By Löwdin's projections, Bi's p orbital along the axis of Vzz holds 0.57 electrons, and the two across it 0.54 each on average. These counts move charge from anions to cations, so they compare only between sites with like neighbours, and to about 0.03 electron. In our tests an imbalance of under 0.2 electron followed the gradient poorly.", "Where the asymmetry is near 1, Vzz's sign and axis say little.", "The remaining notes are on the crystal's structure and ground state.", "Its opposed Fe moments are equal, as in an antiferromagnet, and it counts as ferrimagnetic only because no symmetry relates their sites."]}, "run_times": {"this_property": ["r²SCAN+U single point with electric field gradients (10 atoms, 7×7×7 k-mesh, spin-polarised, 800 eV cutoff): 2.2 min on 4 vCPUs (AMD EPYC).", "r²SCAN+U single point (10 atoms, 7×7×7 k-mesh, spin-polarised): 67 s on 4 vCPUs (AMD EPYC).", "Together these used 13 vCPU-minutes."]}}